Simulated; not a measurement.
{"formula": "NbCo2", "space_group": "Fd-3m", "property": "relaxed structure and ground state", "method": {"name": "PBE+D3", "program": "dft", "in_general": "The crystal is relaxed with density functional theory in a plane-wave PAW code, using PBE+D3, with spin. That is PBE, a GGA functional, with the D3(BJ) correction for dispersion forces. DFT starts from a learned potential's guess (PET-MAD or PET-OMat) where that lies near the starting structure, and from the starting structure too where the guess goes far. A few collinear magnetic orders are tried wherever a moment survives, and the relaxation keeps the starting symmetry unless such an order lowers it. All this is at 0 K, for perfectly ordered crystals, without zero-point energy, spin–orbit coupling or a Hubbard U."}, "structure": {"origin_choice": 2, "cell": {"a": 6.66}, "sites": [["Nb", "8a", 0.125, 0.125, 0.125], ["Co", "16d", 0.5, 0.5, 0.5]], "relaxed_in": "PBE+D3", "starting_structure": "a measured one from the Crystallography Open Database", "before_relaxation": {"space_group": "Fd-3m", "origin_choice": 2, "cell": {"a": 6.774}, "sites": [["Nb", "8a", 0.125, 0.125, 0.125], ["Co", "16d", 0.5, 0.5, 0.5]]}}, "values": {"volume_Å3_per_atom": 12.31, "density_g_per_cm3": 9.48, "formation_energy_eV_per_atom": -0.187, "band_gap_eV": 0.0, "magnetic_order": "none"}, "measured": ["Measured at an unlisted temperature: a = 6.774 Å (Pargeter and Hume-Rothery, Journal of the Less-Common Metals 12, 366, 1967; COD 1525052). The relaxed volume is 5.0% smaller."], "notes_on_the_results": {"notes": ["Relaxed NbCo₂: space group Fd-3m, 6 atoms in the primitive cell, 12.31 Å³ per atom, 9.48 g/cm³", "Neighbours: Nb has 12 Co at 2.76 Å and 4 Nb at 2.88 Å. Co has 6 Co at 2.35 Å and 6 Nb at 2.76 Å [icosahedron].", "Formation energy: −0.187 eV per atom, from bcc Nb (space group Im-3m) and ferromagnetic hcp Co (space group P6_3/mmc).", "Magnetism: no moments. No lower state came from starting with parallel or opposed spins. The first, coarse run had moments, which died in the relaxation.", "Band gap (PBE+D3): none, so it is a metal. The density of states at the Fermi level, averaged over about 0.1 eV, is 1.53 per eV per atom."]}, "run_times": {"this_calculation": ["PBE+D3 single point, 11 runs: from 3 s (6 atoms, 432 k-points, light settings) to 55 s (12 atoms, 256 k-points, spin-polarised, light settings) on 4 vCPUs, summing to 2.5 min.", "PBE+D3 relaxation, 2 runs (6 atoms, 8×8×8 k-mesh, spin-polarised, 5 steps): 7 to 23 s each on 4 vCPUs (AMD EPYC).", "PBE+D3 single point with band energies (6 atoms, 9×9×9 k-mesh, bands at 108 k-points): 9 s on 4 vCPUs (AMD EPYC).", "s-dftd3, D3 dispersion energies at several volumes (6 atoms): 1 s on 4 vCPUs (AMD EPYC).", "Together these used 13 vCPU-minutes."]}}